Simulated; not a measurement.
{"formula": "MgGa3", "space_group": "Pm-3m", "property": "plasma frequency and Fermi velocity", "method": {"name": "r²SCAN", "program": "The DFT code and BoltzTraP2 26.3.1", "known_error": "In our tests on 28 metals, its plasma frequencies missed the measured ones by 13% in the median and were mostly too high, most of all in the magnets Fe and FeSn, at 1.7 and 2.6 times the measured."}, "notes": ["BoltzTraP2 interpolated the bands from 110 irreducible k-points. The sums over the Fermi surface are at 300 K, without spin–orbit coupling. The plasma frequency is Drude's, unscreened. All electrons are taken to have one mean free path λ, which isn't calculated. Correlations that make electrons heavier are left out."], "structure": {"cell": {"a": 4.144}, "sites": [["Mg", "1a", 0, 0, 0], ["Ga", "3c", 0, 0.5, 0.5]], "relaxed_in": "r²SCAN", "starting_structure": "a calculated one from the Materials Project"}, "values": {"plasma_frequency_eV": 9.7, "rms_fermi_velocity_1e5_m_per_s": 14.0, "resistivity_times_mean_free_path_1e-16_ohm_m2": 7.78}, "ground_state": {"method": "r²SCAN", "program": "dft", "energy_above_hull_meV_per_atom": 78, "magnetic_order": "none"}, "notes_on_the_results": {"notes": ["On their own k-mesh, these sums have 0.33 states per eV and atom at the Fermi level."]}, "run_times": {"this_property": ["r²SCAN single point with band energies, 3 runs (4 atoms, 686 k-points): from 5 s (bands at 56 k-points) to 9 s (bands at 320 k-points) on 4 vCPUs (AMD EPYC), summing to 21 s.", "BoltzTraP2, band interpolation and Boltzmann transport, 2 runs (4 atoms, 4 bands): 10 s (56 irreducible k-points) and 11 s (110 irreducible k-points) on 4 vCPUs (AMD EPYC).", "Together these used 2.8 vCPU-minutes."]}}